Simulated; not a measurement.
{"subject": "Diffusion of one Sb adatom on Ag(111)", "series": ["Adatoms on Ag(111), in which the adatom changes", "Sb adatoms on metals' close-packed faces, in which the substrate's metal changes"], "substrate": "The cell has Ag₆₄ and one adatom, in 11.53 × 11.53 Å at 60°, and is 22.6 Å high. It was cut from the fcc crystal (a = 4.077 Å in r²SCAN+rVV10), with close-packed rows along x, and its lowest 32 atoms are held. The clean slab was relaxed in each semilocal method, also from one random shake, which found nothing lower by over 0.02 eV. No other reconstruction was tried, whatever the real face does.", "method": {"r²SCAN+rVV10": "Plane-wave PAW in the DFT code, with a cutoff of 450 eV (the middle of a smooth one), 3 × 3 k-points centred on Γ, Gaussian smearing of 0.15 eV extrapolated to zero, and a dipole correction. Sites and saddles were run without spin, unless a test of each found a lower magnetic state. Each site and saddle is converged to 0.03 eV/Å on DFT's own forces, and each saddle's DFT curvature along its path is negative or nearly zero, unless a doubt says otherwise. Forces had an SCF tolerance of 1e-6 eV an atom, which is looser than the default. Each energy had the default, and the program's search for lower electronic states.", "PBEsol": "Converged in the same way at its own lattice constant (-0.6%), with a cutoff of 420 eV. Its points began at r²SCAN+rVV10's, and it had no search of its own for other sites or paths.", "RPBE": "Converged in the same way at its own lattice constant (+3.3%), with a cutoff of 420 eV. Its points began at r²SCAN+rVV10's, and it had no search of its own for other sites or paths.", "search": "The learned potential PET-MAD-S v1.6.0, corrected to this case's 9 r²SCAN+rVV10 points, proposed the structures. From 6 unlike places it found 2 sites and traced 2 paths between sites, and 4 exchanges with one surface atom, of which DFT followed the lowest if it came within about 0.6 eV of the hops. Every energy here is DFT's, but which sites a saddle joins, and the stability of each point in other directions, rest on that corrected potential. An exchange that DFT didn't follow can still end far below the adatom's lowest site.", "left_out": "The energies have no zero-point or thermal part, and no spin–orbit coupling. The cell is neutral, and the surface has no defects but those named."}, "known_errors": ["Against 87 measured barriers on flat faces, mostly of metals, r²SCAN+rVV10's median error is 26% (0.08 eV), more often too high than too low, which misses our mark of 20%. Between cases that share an adatom or a substrate and differ by over 0.1 eV, it has the right order in 169 of 186 pairs, with a mean error of 47% of the mean difference. The measurements have errors too, and those of different laboratories sometimes differ severalfold. On the 67 that all three have, the median errors are 25% in r²SCAN+rVV10, 26% in PBEsol and 19% in RPBE.", "Against 26 measured adsorption energies of metal atoms, nearly all on metals, r²SCAN+rVV10's median error is 26% (0.53 eV; always guessing the measured median gives 15%), and it binds too strongly in 21. That misses our mark of 10%.", "A harder search from other starts, begun on another potential, was made for 24 random cases of this sort. It changed none of 31 barriers by over 0.03 eV, and 2 more had a value in only one of the searches. Rearranged structures are only met by chance, and it met one over 0.1 eV below the usual search's lowest in 1 of those cases. In one its lowest site was 1.6 eV (20%) higher.", "In 15 random cases on flat metals, two more layers with a finer k-mesh and more vacuum changed barriers by a mean of 0.01 eV (2% of their mean size) and at most 0.03 eV, and adsorption energies by a mean of 0.04 eV (1% or less of their mean size) and at most 0.14 eV. In 1 case the larger cell gave no barrier. In one more the two cells' lowest sites were unlike structures, 2.8 eV apart.", "In 11 random cases on flat metals, a wider cell changed barriers by a mean of 0.01 eV (3% of their mean size) and at most 0.07 eV, and adsorption energies by a mean of 0.04 eV (1% of their mean size) and at most 0.11 eV. In one more the two cells' lowest sites were unlike structures, 1.1 eV apart."], "meanings": "An adsorption energy is from the clean slab and the free atom, and is negative where the atom binds. A barrier for hopping is the highest saddle on the lowest route that was found from the adatom's lowest site to a copy of it, less that site's energy. A structure counts as rearranged, and not as a site, if an atom of the slab has left its place, or if the adatom lies over 2 Å below where it would touch the slab from above (by covalent radii).", "energies_eV": {"barrier for hopping, in the easiest direction": {"r²SCAN+rVV10": 0.066, "PBEsol": 0.074, "RPBE": 0.054}, "adsorption energy": {"r²SCAN+rVV10": -2.693, "PBEsol": -2.991, "RPBE": -2.042}}, "agreement_between_methods": ["The barrier for hopping spans 0.020 eV among these 3 methods, or 31% of their mean size.", "The adsorption energy spans 0.949 eV among these 3 methods, or 37% of their mean size.", "They agree on the sign of each energy that more than one of them gives."], "rates_per_second": {"about": "At 25, 100, 250 and 400 °C, for crossing one copy of that saddle from the site that its barrier counts from, by transition-state theory with no tunnelling or recrossing. Every method takes r²SCAN+rVV10's prefactors, which treat the adatom alone, on a held slab, as a quantum harmonic oscillator. The prefactors haven't been checked against measurements, and an error of 0.1 eV in a barrier changes a rate 49-fold at 25 °C and 5.6-fold at 400 °C.", "hopping, in the easiest direction": {"prefactor": "1.7e12, 1.7e12, 1.7e12, 1.7e12 (from vibrations of 2.1, 2.1 and 4.2 THz at the site, and 2.7 and 4.2 THz across the saddle)", "note": "The barrier is under 3 kT from 25 °C in r²SCAN+rVV10, PBEsol and RPBE. The motion is then no longer by separate hops, and the rate is only a scale.", "r²SCAN+rVV10": "1.3e11, 2.1e11, 3.8e11, 5.3e11", "PBEsol": "9.3e10, 1.7e11, 3.2e11, 4.6e11", "RPBE": "2.0e11, 3.1e11, 5.0e11, 6.5e11", "fastest_over_slowest": "2.2, 1.9, 1.6, 1.4"}}, "routes_in_r²SCAN+rVV10": {"barrier for hopping, in the easiest direction": "Routes of this height span the whole plane. On the corrected potential one of them has 2 moves, of 1.7 and 1.7 Å, and advances by (1.4, -2.5) Å."}, "sites_and_saddles_in_r²SCAN+rVV10": {"lowest site": {"place": "an fcc hollow (above no atom of the second layer)", "nearest_neighbours_A": "2 Ag at 2.69, 1 Ag at 2.70", "height_over_the_clean_slab's_outermost_atom_A": 2.04, "most_displaced_atom_of_the_slab": "Ag, by 0.10 Å", "adatom's_Bader_charge_e": 0.04, "adatom's_Hirshfeld_moment_muB": 0.0, "change_in_the_work_function_eV": 0.13, "atoms_around_the_adatom_A": "Sb 0.00 0.00 0.00; Ag -1.52 -0.89 -2.04; Ag 0.01 1.76 -2.04; Ag 1.53 -0.88 -2.03; Ag -2.86 1.66 -2.02; Ag 0.01 -3.32 -2.02; Ag 2.88 1.66 -2.02"}, "saddle of the hop": {"energy_over_the_lowest_site_eV": 0.066, "place": "0.3 Å from a bridge", "nearest_neighbours_A": "2 Ag at 2.65, 1 Ag at 2.89", "height_over_the_clean_slab's_outermost_atom_A": 2.03, "most_displaced_atom_of_the_slab": "Ag, by 0.18 Å", "adatom's_Bader_charge_e": 0.03, "adatom's_Hirshfeld_moment_muB": 0.0, "change_in_the_work_function_eV": 0.12, "adatom's_rough_share_of_the_motion_along_the_path": 0.83, "atoms_around_the_adatom_A": "Sb 0.00 0.00 0.00; Ag 1.03 1.26 -2.09; Ag -0.57 -1.53 -2.09; Ag -1.89 1.09 -1.90; Ag 2.30 -1.33 -1.91; Ag -0.50 3.65 -2.03; Ag -3.41 -1.39 -2.03"}, "other site 1": {"energy_over_the_lowest_site_eV": 0.052, "place": "an hcp hollow (above an atom of the second layer)", "nearest_neighbours_A": "3 Ag at 2.70", "height_over_the_clean_slab's_outermost_atom_A": 2.07, "most_displaced_atom_of_the_slab": "Ag, by 0.09 Å", "adatom's_Bader_charge_e": 0.04, "adatom's_Hirshfeld_moment_muB": 0.0, "change_in_the_work_function_eV": 0.14, "atoms_around_the_adatom_A": "Sb 0.00 0.00 0.00; Ag -1.51 0.87 -2.06; Ag 0.00 -1.75 -2.06; Ag 1.52 0.87 -2.06; Ag -2.88 -1.66 -2.04; Ag 0.00 3.32 -2.04; Ag 2.88 -1.66 -2.04"}}, "clean_surface": {"work_function_eV": {"r²SCAN+rVV10": 4.53, "PBEsol": 4.61, "RPBE": 4.25}, "top_layer's_d_band_centre_from_the_Fermi_level_eV": {"r²SCAN+rVV10": {"Ag": -4.45}}}, "free_atom": {"moment_muB": {"r²SCAN+rVV10": 3.0, "PBEsol": 3.0, "RPBE": 3.0}}, "run_times": ["r²SCAN+rVV10 relaxation of a bulk metal in the DFT code (1 atoms): 8 s on 8 vCPUs (AMD EPYC).", "r²SCAN+rVV10 relaxation of a clean slab (64 atoms): 305 s on 16 vCPUs (AMD EPYC).", "search for sites and paths on the learned potential PET-MAD-S v1.6.0 (65 atoms): 421 s on 8 vCPUs (Intel Xeon).", "r²SCAN+rVV10 single points that steer the search in the DFT code, 2 runs (65 atoms): 119 to 167 s each on 16 vCPUs (AMD EPYC, Intel Xeon).", "search for sites and paths on the learned potential PET-MAD-S v1.6.0, corrected to the DFT points so far, 2 runs (65 atoms): 142 to 259 s each on 8 vCPUs (Intel Xeon).", "r²SCAN+rVV10 points that settle a minimum, and its search for lower states, in the DFT code, 2 runs (65 atoms): 312 to 355 s each on 16 vCPUs (AMD EPYC).", "r²SCAN+rVV10 points that settle a saddle, and its search for lower states, in the DFT code (65 atoms): 450 s on 16 vCPUs (AMD EPYC).", "r²SCAN+rVV10 single point of a clean slab, with the search for lower states, in the DFT code (64 atoms): 282 s on 16 vCPUs (AMD EPYC).", "r²SCAN+rVV10 states of a free atom in the DFT code (1 atoms): 40 s on 8 vCPUs (AMD EPYC).", "r²SCAN+rVV10 single points for the adatom's vibrations in the DFT code, 2 runs (65 atoms): 158 to 238 s each on 16 vCPUs (AMD EPYC).", "PBEsol relaxation of a bulk metal in the DFT code (1 atoms): 8 s on 8 vCPUs (AMD EPYC).", "PBEsol relaxation of a clean slab, 2 runs (64 atoms): 17 to 150 s each on 16 vCPUs (AMD EPYC).", "PBEsol single point of a clean slab, with the search for lower states, in the DFT code (64 atoms): 175 s on 16 vCPUs (AMD EPYC).", "PBEsol states of a free atom in the DFT code (1 atoms): 12 s on 8 vCPUs (AMD EPYC).", "PBEsol points that settle a minimum, and its search for lower states, in the DFT code, 2 runs (65 atoms): 255 to 342 s each on 16 vCPUs (AMD EPYC).", "PBEsol points that settle a saddle, and its search for lower states, in the DFT code (65 atoms): 264 s on 16 vCPUs (Intel Xeon).", "RPBE relaxation of a bulk metal in the DFT code (1 atoms): 8 s on 8 vCPUs (AMD EPYC).", "RPBE relaxation of a clean slab, 2 runs (64 atoms): 17 to 169 s each on 16 vCPUs (AMD EPYC).", "RPBE single point of a clean slab, with the search for lower states, in the DFT code (64 atoms): 179 s on 16 vCPUs (AMD EPYC).", "RPBE states of a free atom in the DFT code (1 atoms): 14 s on 8 vCPUs (AMD EPYC).", "RPBE points that settle a minimum, and its search for lower states, in the DFT code, 2 runs (65 atoms): 213 to 222 s each on 16 vCPUs (AMD EPYC).", "RPBE points that settle a saddle, and its search for lower states, in the DFT code (65 atoms): 293 s on 16 vCPUs (AMD EPYC)."]}